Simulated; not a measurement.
{"formula": "Mn4P6ON12", "space_group": "I-43m", "property": "piezoelectric response", "method": {"name": "r²SCAN, from the Berry phases and stresses of strained cells, the Born charges and the vibrations at Γ, at 0 K, with those charges from Berry phases, and with the electronic permittivity in HSE06, in its magnetic order and averaged over that order's domains", "program": "dft", "known_error": "In our tests of r²SCAN on three crystals like wurtzite, d₃₃ was 2 to 20% from the measured one, and a soft crystal's coefficients, or those whose electrons' and atoms' parts largely cancel, can be much further off; none of those tests was on a magnet."}, "notes": ["Perturbation theory here doesn't take r²SCAN with spin, so the electronic permittivity, on which k² and g rest in part, is HSE06's. In our tests HSE06's electronic permittivity was 5% below the measured one in MnO, and 7 to 25% below PBEsol+U's in four oxides.", "The coefficients are the independent ones of one structural domain, in Voigt's notation, with x along a and y in the plane of a and b. e is for a held strain, and d for a free crystal. Both change sign in the inverted crystal.", "The remaining notes are on the crystal's structure and ground state.", "r²SCAN can choose the wrong magnetic order, or give one to a crystal that really has none."], "caution": "The crystal's structure or ground state is in some doubt; see the notes after the results.", "values": {"largest_longitudinal_e_C_per_m2": 0.19, "largest_longitudinal_d_pC_per_N": 1.0, "largest_shear_d_pC_per_N": 1.8, "size_of_hydrostatic_d_pC_per_N": 0.0, "largest_longitudinal_g_mV_m_per_N": 13.7, "largest_thickness_coupling_k2_percent": 0.2, "largest_shear_thickness_coupling_k2_percent": 0.4, "largest_clamped_film_e31f_C_per_m2": 0.16, "largest_harvesting_figure_GPa": 0.35, "e_C_per_m2": {"e14": 0.16}, "d_pC_per_N": {"d14": 1.8}, "elastic_constants_GPa": {"C11": 232, "C12": 122, "C44": 90.2}}, "structure": {"cell": {"a": 8.143}, "sites": [["Mn", "8c", 0.1473, 0.1473, 0.1473], ["P", "12d", 0.25, 0.5, 0], ["O", "2a", 0, 0, 0], ["N", "24g", 0.1398, 0.1398, 0.4082]], "relaxed_in": "r²SCAN", "starting_structure": "a guess, made by putting other elements into another crystal's structure, and relaxing or resizing it with learned potentials"}, "ground_state": {"method": "r²SCAN", "program": "dft", "energy_above_hull_meV_per_atom": 0, "magnetic_order": "antiferromagnetic"}, "notes_on_the_results": {"notes": ["The longitudinal e is largest in size along [111], at +0.19 C/m². Of that, −0.31 comes from the electrons with the atoms held, and +0.50 from the atoms' shifts, to which the vibration at 1027 cm⁻¹ (83% N and 17% P, by kinetic energy) gives +0.63.", "A plate's most nearly longitudinal thickness vibration has a coupling k² of up to 0.2%, with the plate's normal along [111]. Along it, the static permittivity with the cell held is 8.5, and the stiffness against stretching is 279 GPa. A shear thickness vibration's k² is up to 0.4%, with the normal along [110]. Its motion is along (x, y, z) = (0.00, 0.00, 1.00), with an e of 0.16 C/m² in size and a stiffness at zero field of 90.2 GPa. The static permittivity along that normal is 8.5.", "In a film that its substrate holds in the plane, the transverse coefficient e₃₁,f, which is the charge on its faces for a stretch in the plane, is up to 0.16 C/m² in size, with the film's normal along (x, y, z) = (0.53, 0.53, 0.67). With that normal, e₃₁,f is −0.16 C/m² for a stretch along (x, y, z) = (0.71, −0.71, 0.00), against −0.14 for one across that. Of the −0.16, +0.27 comes from the electrons with the atoms held, and −0.43 from the atoms' shifts, to which the vibration at 1027 cm⁻¹ (83% N and 17% P, by kinetic energy) gives −0.55. The harvesting figure e₃₁,f²/ε is up to 0.35 GPa, with the normal along (x, y, z) = (0.53, 0.53, 0.66), where the film's relative permittivity is 8.5.", "In size, the largest longitudinal d is 1.0 pC/N, along [111]. The largest voltage coefficient g of a plate with electrodes on its faces, which is d over the free crystal's permittivity, both along its normal, is 13.7 mV m/N, along [111]. The largest shear coefficient of any cut is 1.8 pC/N in size, with the field along [001], and the shear in the plane normal to the field. The crystal isn't polar, so an equal pressure on all sides gives no polarisation.", "For comparison, the crystal was relaxed again and calculated wholly in PBEsol, with a U of 3.9 eV on Mn. Its volume there is 1.3% larger. Its gap on the k-mesh is then 3.01 eV. That gives a largest longitudinal e of 0.20 C/m² and d of 1.2 pC/N. That relaxation, and any run in PBEsol with phonons or Berry phases, count in this record's times, but not in its values.", "The remaining notes are on the crystal's structure and ground state.", "In its magnetic order, a distortion strains the crystal by up to 0.4% and shifts atoms by up to 0.02 Å, which is averaged out in the structure that is given.", "Without a U, the gap in r²SCAN of a compound with moments on an open d shell can be several times too narrow."]}, "run_times": {"this_property": ["r²SCAN finite-difference Γ-point phonons with their ground state (23 atoms, 32 k-points, spin-polarised): 4.5 min on 16 vCPUs (AMD EPYC).", "r²SCAN single point with Berry-phase polarisation, 5 runs (23 atoms, 4×4×4 k-mesh, spin-polarised): 33 to 53 s each on 4 vCPUs (AMD EPYC), summing to 3.6 min.", "r²SCAN single point with Berry-phase polarisation, 22 runs (23 atoms, 4×4×4 k-mesh, spin-polarised): 15 to 29 s each on 16 vCPUs, summing to 8.5 min.", "HSE06 single point (23 atoms, 2×2×2 k-mesh, spin-polarised): 20 s on 16 vCPUs (AMD EPYC).", "HSE06 DFPT permittivity and Born charges with their ground state (23 atoms, 2×2×2 k-mesh, further k-points of its own for the field's response, spin-polarised): 3.6 min on 16 vCPUs (AMD EPYC).", "PBEsol+U single point (23 atoms, 32 k-points, spin-polarised): 17 s on 4 vCPUs (AMD EPYC).", "PBEsol+U single point (23 atoms, 192 k-points, spin-polarised): 21 s on 16 vCPUs (AMD EPYC).", "PBEsol+U relaxation (23 atoms, 32 k-points, spin-polarised, 5 steps): 13 s on 16 vCPUs (AMD EPYC).", "PBEsol+U single point with band energies, 2 runs (23 atoms, 192 k-points, spin-polarised): 25 s (bands at 26 k-points) and 33 s (bands at 52 k-points) on 16 vCPUs (AMD EPYC).", "PBEsol+U DFPT Γ-point phonons, permittivity and Born charges with their ground state (23 atoms, 32 k-points, further k-points of its own for the field's response, spin-polarised): 97 s on 16 vCPUs (AMD EPYC).", "PBEsol+U single point with Berry-phase polarisation, 3 runs (23 atoms, 4×4×4 k-mesh, spin-polarised): 28 to 33 s each on 4 vCPUs (AMD EPYC), summing to 92 s.", "PBEsol+U single point with Berry-phase polarisation, 2 runs (23 atoms, 4×4×4 k-mesh, spin-polarised): 18 to 19 s each on 16 vCPUs (AMD EPYC).", "Together these used 5.9 vCPU-hours."]}}